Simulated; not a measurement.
{"formula": "InSb2Se4Br", "space_group": "C2/m", "property": "relaxed structure and ground state", "method": {"name": "BEEF-vdW", "program": "VASP 6.6.1", "in_general": "The crystal is relaxed with density functional theory in VASP, a plane-wave PAW code, using BEEF-vdW, a nonlocal van der Waals functional that was trained on molecules, solids and surfaces, with spin. DFT starts from a learned potential's guess (PET-MAD or PET-OMat) where that lies near the starting structure, and from the starting structure too where the guess goes far. A few collinear magnetic orders are tried wherever a moment survives, and the relaxation keeps the starting symmetry unless such an order lowers it. All this is at 0 K, for perfectly ordered crystals, without zero-point energy, spin–orbit coupling or a Hubbard U. VASP gives the energies, forces and stresses, and our own optimiser moves the atoms and the cell, with the stress corrected for the finite cutoff."}, "structure": {"cell": {"a": 21.682, "b": 4.092, "c": 12.594, "beta": 119.62}, "sites": [["In", "4i", 0.1648, 0, 0.4378], ["Sb", "4i", 0.2046, 0, 0.0877], ["Sb", "4i", 0.4549, 0, 0.2195], ["Se", "4i", 0.038, 0, 0.2139], ["Se", "4i", 0.1799, 0, 0.8607], ["Se", "4i", 0.2879, 0, 0.6536], ["Se", "4i", 0.3992, 0, 0.9779], ["Br", "4i", 0.3958, 0, 0.4754]], "relaxed_in": "BEEF-vdW", "starting_structure": "a measured one from the Crystallography Open Database", "before_relaxation": {"space_group": "C2/m", "cell": {"a": 20.772, "b": 4.002, "c": 11.939, "beta": 118.14}, "sites": [["In", "4i", 0.1627, 0, 0.44], ["Sb", "4i", 0.2023, 0, 0.092], ["Sb", "4i", 0.4529, 0, 0.2226], ["Se", "4i", 0.0384, 0, 0.2147], ["Se", "4i", 0.1798, 0, 0.859], ["Se", "4i", 0.2879, 0, 0.6554], ["Se", "4i", 0.4028, 0, 0.9772], ["Br", "4i", 0.3956, 0, 0.4654]]}}, "values": {"volume_Å3_per_atom": 30.36, "density_g_per_cm3": 5.16, "formation_energy_eV_per_atom": -0.422, "band_gap_eV": 1.12, "least_direct_gap_eV": 1.18, "magnetic_order": "none"}, "measured": ["Measured at an unlisted temperature: a = 20.772 Å, b = 4.002 Å, c = 11.939 Å and β = 118.14° (Wang and Hwu, Chemistry of Materials, 2007; COD 4001461). The relaxed volume is 11.0% larger. In the measured cell, the relaxed fractional coordinates put every atom within 0.12 Å of its measured place."], "notes_on_the_results": {"notes": ["Relaxed InSb₂Se₄Br: space group C2/m, 16 atoms in the primitive cell, 30.36 Å³ per atom, 5.16 g/cm³", "Neighbours: In has 4 Se (1 at 2.71, 2 at 2.78 and 1 at 2.80 Å) and 2 Br at 2.92 Å [InSe₄Br₂ octahedron, angles 88 to 95°]. Sb1 has 5 Se (1 at 2.63, 2 at 2.85 and 2 at 3.04 Å) [SbSe₅ square pyramid]. Sb2 has 5 Se (1 at 2.66, 2 at 2.75 and 2 at 3.29 Å). Se1 has 2 Sb at 2.75 Å and 1 In at 2.80 Å. Se2 has 5 Sb (1 at 2.63, 2 at 3.04 and 2 at 3.29 Å). Se3 has 3 In (1 at 2.71 and 2 at 2.78 Å). Se4 has 3 Sb (1 at 2.66 and 2 at 2.85 Å). Br has 2 In at 2.92 Å (89° apart). The shortest Sb–Br distance is 3.60 Å and In–In 3.82 Å.", "The strongest bonds, judged by their lengths, form layers, and the shortest contact between those is Se–Se at 3.57 Å.", "Formation energy: −0.422 eV per atom, from tetragonal In (space group I4/mmm), rhombohedral Sb (space group R-3m), trigonal Se (space group P3_121) and solid Br₂ (space group Cmce).", "Magnetism: no moments survive from a start with parallel spins.", "Band gap (BEEF-vdW): 1.12 eV, indirect, from a point near k = (0.33, 0, 0.11) to a point near k = (0.67, 0, −0.5). At their nearest, the two edges' k-points lie 0.29 Å⁻¹ apart. The least direct gap is 1.18 eV, at a point near k = (0.5, 0, 0.06). Here k is in the reciprocal axes of the conventional cell."]}, "run_times": {"this_calculation": ["VASP, BEEF-vdW single point (16 atoms, 15 k-points, spin-polarised, light settings): 1.7 min on 32 vCPUs (AMD EPYC).", "The learned potential PET-OMat, finite-difference Hessian to precondition DFT's relaxation, 2 runs (16 atoms): 10 s each on 4 vCPUs (AMD EPYC).", "VASP, BEEF-vdW relaxation, 2 runs (16 atoms): 4.7 min (15 k-points, 5 steps) and 5.8 min (48 k-points, 3 steps) on 32 vCPUs (AMD EPYC).", "VASP, BEEF-vdW single point with band energies (16 atoms, 24 k-points, bands at 97 k-points): 6.5 min on 32 vCPUs (AMD EPYC).", "Together these used 9.9 vCPU-hours."]}}